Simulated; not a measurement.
{"formula": "K5OI2Br", "space_group": "Immm", "property": "effective masses", "method": {"name": "r²SCAN+rVV10 without spin–orbit coupling or phonons, as the bare bands' conductivity masses, averaged over each edge's carriers at 300 K", "program": "The DFT code and BoltzTraP2 26.3.1", "known_error": "In our tests against HSE06 with spin–orbit coupling, r²SCAN's mean masses were 8% off for the electrons of 12 semiconductors and 13% off for the holes of nine, which were mostly too light."}, "notes": ["A carrier's mass is the harmonic mean over directions.", "The distance to the next band is the least at one k-point, among the states within 0.1 eV of the edge.", "Values are capped at 50 mₑ. A heavier mass is only rough, and the interpolation's noise can make it far too light.", "The remaining notes are on the crystal's structure and ground state.", "The gap in r²SCAN+rVV10 is typically 20 to 30% too narrow, by our tests."], "structure": {"cell": {"a": 5.097, "b": 7.488, "c": 16.412}, "sites": [["K", "2a", 0, 0, 0], ["K", "8l", 0, 0.2581, 0.3884], ["O", "2b", 0, 0.5, 0.5], ["I", "4i", 0, 0, 0.2117], ["Br", "2d", 0.5, 0, 0.5]], "relaxed_in": "r²SCAN+rVV10", "starting_structure": "a calculated one from the Alexandria database"}, "values": {"electron_mass_mₑ": 0.4, "electron_masses_by_direction_mₑ": {"along a": 0.37, "along b": 0.42, "along c": 0.42}, "electron_density_of_states_mass_mₑ": 0.39, "effective_density_of_conduction_states_at_300_K_per_cm3": 6.2e+18, "conduction_bottom_at": "Γ", "distance_to_the_next_conduction_band_eV": 1.52, "hole_mass_mₑ": 2.0, "hole_masses_by_direction_mₑ": {"along a": 0.67, "along c": "over 50", "along b": "over 50"}, "hole_density_of_states_mass_mₑ": 6.7, "effective_density_of_valence_states_at_300_K_per_cm3": 4.4e+20, "valence_top_at": "Γ", "distance_to_the_next_valence_band_eV": 0.34}, "ground_state": {"method": "r²SCAN+rVV10", "program": "dft", "energy_above_hull_meV_per_atom": 46, "magnetic_order": "none"}, "notes_on_the_results": {"notes": ["Holes, whose edge lies at Γ: 0.67 mₑ along a, 270 along c and 740 along b, with a harmonic mean of 2.01. Their density-of-states mass, with all bands and valleys, is 6.71 mₑ. At the edge's own wavevector, the next band lies 0.42 eV lower. Among the states within 0.1 eV of the edge, that vertical distance falls to about 0.34 eV."]}, "run_times": {"this_property": ["r²SCAN+rVV10 single point with band energies, 3 runs (9 atoms, 36 k-points): from 11 s (bands at 1 k-point) to 20 s (bands at 40 k-points) on 4 vCPUs (Intel Xeon), summing to 49 s.", "r²SCAN+rVV10 single point with band energies, 4 runs (9 atoms, 36 k-points): from 10 s (bands at 115 k-points) to 17 s (bands at 320 k-points) on 16 vCPUs (Intel Xeon), summing to 60 s.", "BoltzTraP2, band interpolation and Boltzmann transport (9 atoms, 4 bands, 407 irreducible k-points): 14 s on 4 vCPUs (Intel Xeon).", "Together these used 20 vCPU-minutes."]}}